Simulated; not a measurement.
{"film": "amorphous In–Ga–Zn oxide (In:Ga:Zn = 1:3:2)", "defect": "an oxygen vacancy", "method": "Plane-wave PAW DFT in VASP 6.6.1, with the potentials In_d, Ga_d_GW, Zn, O and H, at 450 eV, in a periodic amorphous cell of about 72 metal atoms, made self-consistent at the one k-point (¼, ¼, ¼). Each run begins with a rough one in PBEsol, which in a charged cell gives a BRMIX warning, as it starts from neutral atoms. Every run is a single point at a structure that r²SCAN relaxed in our DFT code, in a cell that a learned potential had quenched. A defect's structure is a minimum from a search about one site. It needn't be the lowest there, nor its charge the stable one. The cell has one defect for about 100 O, and a uniform background cancels any charge. Its O are matched to the perfect film's by the least movement, which also names any vacant site, and a distance from the defect is from the nearest of that site and its H. r²SCAN and LAK are meta-GGAs, and HSE06 is a screened hybrid. A quadrupole coupling, as NMR sees it, is C_Q = eQV_zz/h, where V_zz is the largest principal value in size of the electric field gradient at the nucleus, with the atoms at rest and no spin. η is that tensor's asymmetry, from 0 to 1, and near 1 the sign of C_Q means little. Q is 2.85783 for ²H, −25.58 for ¹⁷O, 772 for ¹¹⁵In, 107 for ⁷¹Ga and 122 for ⁶⁷Zn, in mb (Pyykkö, Mol. Phys. 116, 1328, 2018), the last good to 8%. The cores are frozen, so their polarisation is left out. The atoms described are any H, any hydroxyl's O, the nearest metal to any H on metal and, where electrons are trapped, the nearby metal or pair of metals whose spheres gain most s electrons in r²SCAN. Beside an H, those must also match the metals that hold the electrons in our DFT code. If that leaves no O or no metal, the most changed one is added, which is that within 4 Å whose 1s level the defect moves most, up or down. In, Ga and Zn count as bonded to O within 2.65, 2.35 and 2.5 Å, and to H within 2.45, 2.2 and 2.25, and H to O within 1.3.", "film's_making": "The film is modelled by 8 cubic, periodic and stoichiometric cells of 168 atoms, with no surface and no hydrogen of their own. A learned potential cooled each from a melt, at 10 K/ps from 1,900 to 700 K, at no pressure. r²SCAN relaxed the cells to zero pressure, though a cube keeps a shear stress of about 1 GPa, and aged them: it put a vacancy (neutral, and +2) or a proton at each O, or a hydride beside each metal atom, relaxed, undid that and relaxed again, and kept any form that was over 0.04 eV lower with no O–O or metal–metal bond. A wider search can still find lower ones. A sputtered or ALD film isn't made so, and its structure may differ.", "known_errors": "Against PySCF's r²SCAN with all electrons in 11 small molecules, the gradients at In, Ga and Zn were on average 10 to 12% too small with the usual potentials, and 2 to 4% with semicore ones, which free the next s and p shells. With either they were about 4% too small at O, and 3% too large at H. In four cells of amorphous InGaZnO₄, semicore potentials raised In's by 10%, Ga's by 9% and Zn's by 4%. No value here is corrected for that. In five defects' cells with the usual potentials, a cutoff of 600 eV or four k-points moved an element's in r²SCAN by under 1% on average. No larger cell was tried, and no second code has repeated a film.", "lab_check": "Against seven measured couplings of Zn, Ga and O in crystalline oxides and hydroxides, r²SCAN's median miss was 20%, which misses our bar of 15%, LAK's 20% and HSE06's 18%. r²SCAN's were 20 to 26% too small at three Ga, 43% at the one Zn, and up to 17% too large at three O. With semicore potentials, which we tried afterwards, its median miss was 18%. We found none at In or H, or in a film.", "series": "Quadrupole couplings: oxygen vacancies in amorphous In–Ga–Zn oxide (In:Ga:Zn = 1:3:2)", "cell": {"name": "cell 6, site 142", "atoms_with_no_defect": "In12 Ga36 Zn24 O96", "side_Å": 12.77, "film's_density_g/cm³": 5.48}, "charge": "0", "metals_about_the_vacant_site_in_the_perfect_film": "Ga2Zn", "atoms_within_4_Å_of_the_defect_or_described_below,_by_their_numbers_in_this_cell,_xyz_in_Å": "the vacant site: 0.00 0.00 0.00; Ga 32: 0.26 0.13 -1.51; Ga 30: 1.22 -0.58 0.86; Zn 49: -1.61 -0.18 0.97; O 137: -0.34 1.71 -2.27; O 105: -0.39 -1.25 -2.55; O 121: -1.61 -2.03 1.50; O 152: 2.97 -0.11 0.40; O 153: -1.31 1.28 2.38; O 104: 1.26 -0.41 2.75; O 111: 1.93 0.06 -2.41; O 87: 1.52 -2.48 1.09; O 144: 1.59 2.34 2.05; Ga 26: -0.16 2.79 2.15; Zn 64: -0.75 3.23 -1.21; O 141: -3.48 0.33 1.06; Ga 13: -1.63 -2.50 -2.20; O 123: 2.33 2.50 -1.57; Ga 19: 3.46 1.36 -0.64; Zn 56: -0.34 0.02 3.80; Zn 54: 0.49 -3.78 0.06; O 119: -3.07 -1.94 -1.22; O 124: -0.47 3.78 0.66; O 81: -1.20 -3.70 -0.85", "nuclei": [{"nucleus": "¹⁷O of atom 121", "is": "the most changed O within 4 Å", "neighbours_(and_how_many_O_each_metal_has)": "Ga at 1.89 Å (4 O), Zn at 1.93 Å (3 O), Ga at 1.96 Å (5 O)", "from_the_defect_Å": 2.99, "in_the_perfect_film": "Ga at 1.87 Å (4 O), Ga at 1.95 Å (5 O), Zn at 1.96 Å (4 O)", "moved_from_there_Å": 0.05, "in_the_perfect_film_in_r²SCAN": {"C_Q_MHz": 4.47, "η": 0.63}, "C_Q_MHz": {"r²SCAN": 5.01, "LAK": 4.74, "HSE06": 5.11}, "η": {"r²SCAN": 0.22, "LAK": 0.23, "HSE06": 0.23}}, {"nucleus": "⁷¹Ga of atom 30", "is": "a metal with a share of the trapped electrons", "neighbours": "O at 1.87, 1.90 and 1.94 Å; nearest metal Ga at 2.66 Å", "from_the_defect_Å": 1.6, "in_the_perfect_film": "O at 1.83, 1.84, 1.86 and 1.90 Å; nearest metal Ga at 2.82 Å", "moved_from_there_Å": 0.22, "s_electrons_gained_in_r²SCAN": 0.07, "in_the_perfect_film_in_r²SCAN": {"C_Q_MHz": 12.9, "η": 0.55}, "C_Q_MHz": {"r²SCAN": 13.5, "LAK": 14.0, "HSE06": 14.0}, "η": {"r²SCAN": 0.84, "LAK": 0.92, "HSE06": 0.9}}, {"nucleus": "⁷¹Ga of atom 32", "is": "a metal with a share of the trapped electrons", "neighbours": "O at 1.84, 1.85 and 1.90 Å; nearest metal Ga at 2.66 Å", "from_the_defect_Å": 1.54, "in_the_perfect_film": "O at 1.80, 1.82, 1.84 and 1.86 Å; nearest metal Ga at 2.81 Å", "moved_from_there_Å": 0.33, "s_electrons_gained_in_r²SCAN": 0.05, "in_the_perfect_film_in_r²SCAN": {"C_Q_MHz": 7.5, "η": 0.78}, "C_Q_MHz": {"r²SCAN": 8.0, "LAK": 8.7, "HSE06": 8.5}, "η": {"r²SCAN": 0.54, "LAK": 0.46, "HSE06": 0.56}}], "other_atoms_within_4_Å": {"columns": "the atom (and its neighbours), its distance from the defect in Å, C_Q in MHz in the perfect film in r²SCAN, the same here in r²SCAN, LAK and HSE06, and η here in r²SCAN", "rows": ["Zn 49 (3 O, was 4 O) 1.89 31.3 27.3 27.5 27.9 0.67", "O 137 (InGaZn) 2.86 2.73 -3.21 -2.98 -3.37 0.85", "O 105 (Ga2Zn) 2.86 3.91 3.80 3.50 3.98 0.73", "O 152 (InGa2) 3.00 5.44 5.60 5.22 5.85 0.05", "O 153 (Ga2Zn2) 3.01 3.01 -2.39 -2.30 -2.50 0.92", "O 104 (Ga2Zn2) 3.05 -2.78 -2.85 -2.80 -2.93 0.46", "O 111 (Ga2Zn) 3.09 4.75 4.75 4.57 4.84 0.23", "O 87 (Ga2Zn2) 3.11 3.21 3.07 2.91 3.20 0.31", "O 144 (GaZn2) 3.50 4.15 4.22 3.93 4.37 0.85", "Ga 26 (4 O) 3.53 17.2 17.3 17.3 18.1 0.30", "Zn 64 (5 O) 3.53 -25.6 -24.4 -24.8 -25.4 0.20", "O 141 (GaZn3) 3.65 3.66 4.05 3.86 4.13 0.37", "Ga 13 (4 O) 3.71 -20.2 -18.9 -18.9 -19.7 0.21", "O 123 (InGa2) 3.76 4.89 5.03 4.76 5.21 0.77", "Ga 19 (4 O) 3.77 -11.4 -11.4 -11.4 -11.7 0.77", "Zn 56 (4 O) 3.81 -26.2 -26.8 -27.1 -27.8 0.57", "Zn 54 (4 O) 3.81 22.6 22.0 22.6 22.6 0.71", "O 119 (Ga2Zn) 3.83 -3.73 -3.48 -3.33 -3.59 0.84", "O 124 (Ga2Zn) 3.87 5.68 5.70 5.38 5.88 0.52", "O 81 (GaZn2) 3.98 -3.47 -3.01 -2.93 -3.11 0.27"]}, "run_times": ["r²SCAN ground state, with core levels and field gradients, in VASP, 2 runs (167 to 168 atoms): 696 to 1,169 s each on 16 vCPUs (AMD EPYC).", "LAK ground state, with core levels and field gradients, in VASP (167 atoms): 1,500 s on 16 vCPUs (AMD EPYC).", "HSE06 ground state, with core levels and field gradients, in VASP (167 atoms): 2,518 s on 16 vCPUs (Intel Xeon)."]}